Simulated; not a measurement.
{"formula": "Na2InSnCl5", "space_group": "Cmc2_1", "property": "orbital make-up of the electronic states", "method": {"name": "r²SCAN+rVV10, with Löwdin's projections of the states", "program": "our DFT code", "known_error": "In our tests on 61 crystals, our DFT code and VASP agreed within 0.05 eV on a centre and 1 point on a share nine times in ten, but another choice of orbitals often changes a share by 10 to 60% of itself, and typically moves a centre by 0.1 eV, or by 0.3 for an early metal's d and 0.7 for a metal's p."}, "notes": ["Our DFT code projects the states on free atoms' orbitals, made orthogonal by Löwdin's method, and our own script averages over energy, so counts and shares are approximate.", "A shell's centre is the mean energy of the middle 80% of its filled states, over all its element's atoms, and its marks are the means around their 10% and 90% points. Its count includes its share of the bonds, so a formally empty shell has one too.", "Energies are from the valence-band top, and states are counted down to −17 eV. A shell may have gaps between its marks, so its centre is a mean and needn't be a level. Weight in a distant band can pull a mark far out, and the centre too.", "The shares of the highest filled and the lowest empty state are means over any states that are degenerate with them. Those within 0.3 eV can differ, since a flatter band nearby can outweigh that state.", "The rest of the states lies in shells that aren't named, such as most elements' outer s, or in no orbital, as between the atoms. Most metals' empty p shells aren't projected on, so their neighbours' counts and shares take in part of that weight.", "These states are calculated without spin–orbit coupling, which would split In 5p and Sn 5p.", "The remaining notes are on the crystal's structure and ground state.", "The gap of a halide in r²SCAN+rVV10 is typically 25 to 35% too narrow, by our tests."], "caution": "The crystal's structure or ground state is in some doubt; see the notes after the results.", "values": {"filled_shells": {"In 5s": {"electrons_per_atom": 1.9, "centre_eV": -2.15, "lower_mark_eV": -4.6, "upper_mark_eV": -0.2}, "In 5p": {"electrons_per_atom": 0.8, "centre_eV": null, "lower_mark_eV": null, "upper_mark_eV": -1.7}, "Sn 5s": {"electrons_per_atom": 1.9, "centre_eV": -5.04, "lower_mark_eV": -7.7, "upper_mark_eV": -0.9}, "Sn 5p": {"electrons_per_atom": 1.4, "centre_eV": null, "lower_mark_eV": null, "upper_mark_eV": -2.1}, "Cl 3p": {"electrons_per_atom": 5.6, "centre_eV": -2.84, "lower_mark_eV": -4.3, "upper_mark_eV": -1.5}}, "shares_within_0.3_eV_of_the_valence_band_top_percent": {"Cl 3p": 48, "In 5s": 46, "In 5p": 2, "Sn 5s": 2, "Sn 5p": 1, "the rest": 2}, "shares_within_0.3_eV_of_the_conduction_band_bottom_percent": {"In 5p": 46, "Sn 5p": 30, "Cl 3p": 12, "In 5s": 1, "the rest": 11}, "shares_of_the_highest_filled_state_percent": {"In 5s": 50, "Cl 3p": 46, "Sn 5s": 1, "In 5p": 1, "Sn 5p": 1, "the rest": 1}, "shares_of_the_lowest_empty_state_percent": {"In 5p": 53, "Sn 5p": 25, "Cl 3p": 11, "the rest": 11}}, "structure": {"cell": {"a": 4.016, "b": 19.601, "c": 12.656}, "sites": [["Na", "4a", 0, 0.0254, 0], ["Na", "4a", 0, 0.0975, 0.3126], ["In", "4a", 0, 0.3847, 0.2116], ["Sn", "4a", 0, 0.2907, 0.5556], ["Cl", "4a", 0, 0.119, 0.5384], ["Cl", "4a", 0, 0.1608, 0.9203], ["Cl", "4a", 0, 0.2237, 0.2153], ["Cl", "4a", 0, 0.4151, 0.6272], ["Cl", "4a", 0, 0.4906, 0.8672]], "relaxed_in": "r²SCAN+rVV10", "starting_structure": "a calculated one from the Alexandria database"}, "ground_state": {"method": "r²SCAN+rVV10", "program": "our DFT code", "energy_above_hull_meV_per_atom": 104, "magnetic_order": "none"}, "notes_on_the_results": {"notes": ["Part of In 5p lies far down, among the s bands, which pull its lower mark down to −14.9 eV, and can pull its centre too, which comes out at −4.95 eV, so neither is given as a value.", "Part of Sn 5p lies far down, among the s bands, which pull its lower mark down to −15.4 eV, and can pull its centre too, which comes out at −5.20 eV, so neither is given as a value.", "The remaining notes are on the crystal's structure and ground state.", "The crystal's relaxation moved far from the starting structure.", "Started from a learned potential's guess instead, DFT relaxes the crystal into another form, with space group Cmc2_1 and 26.50 Å³ per atom, which is 38 meV per atom lower, and which the energy above the hull doesn't count."]}, "run_times": {"this_property": ["Our DFT code, r²SCAN+rVV10 single point with density of states (18 atoms, 147 k-points, 980-point k-mesh for the density of states): 2.3 min on 16 vCPUs (Intel Xeon)."]}}